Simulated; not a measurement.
{"formula": "SrTcN3", "space_group": "C2/c", "property": "refractive index and optical absorption", "method": {"name": "r²SCAN by independent particles, moved to HSE06's gap, without excitons, local fields, phonons or spin–orbit coupling", "program": "dft", "known_error": "In our tests on 54 crystals with direct gaps over 1.2 eV, it missed the refractive index measured below the gap by 3% on average, while Abbe numbers were about a quarter too high, and absorption near the edge was often only half the measured."}, "notes": ["The onsets share the error of HSE06's gap. In our tests on 150 semiconductors to which it gave 1 to 4 eV, HSE06 missed the measured gap by 0.3 eV on average, and was up to about 1 eV too narrow in ionic ones.", "Coordinates of k are in the reciprocal axes of the conventional cell.", "The remaining notes are on the crystal's structure and ground state.", "The gap in r²SCAN is typically 20 to 30% too narrow, by our tests."], "structure": {"cell": {"a": 10.83, "b": 10.435, "c": 6.08, "beta": 105.27}, "sites": [["Sr", "4e", 0, 0.0927, 0.25], ["Sr", "4e", 0, 0.6723, 0.25], ["Tc", "8f", 0.2115, 0.4124, 0.257], ["N", "8f", 0.1235, 0.1099, 0.6671], ["N", "8f", 0.1378, 0.2703, 0.1662], ["N", "8f", 0.1542, 0.4759, 0.5067]], "relaxed_in": "r²SCAN", "starting_structure": "a calculated one from the Materials Project"}, "values": {"refractive_index_at_long_wavelengths": 2.63, "electronic_permittivity": 6.92, "refractive_index_at_589_nm": 2.97, "refractive_index_at_589_nm_by_polarisation": {"at 5° from a": 2.86, "along b": 2.87, "nearly perpendicular to the ab plane": 3.18}, "birefringence_at_long_wavelengths": 0.178, "birefringence_at_589_nm": 0.328, "abbe_number": null, "onset_of_direct_absorption_at_1_per_μm_eV": 2.61, "onset_above_band_gap_eV": 0.03, "onset_of_direct_absorption_at_10_per_μm_eV": 2.69, "direct_absorption_at_589_nm_per_μm": 0, "efficiency_of_an_ideal_solar_cell_0.5_μm_thick_by_direct_absorption_percent": 10.2}, "ground_state": {"method": "r²SCAN", "program": "dft", "energy_above_hull_meV_per_atom": 84, "magnetic_order": "none"}, "notes_on_the_results": {"notes": ["Every transition is moved up by 0.66 eV, which makes the least direct gap 2.61 eV, as in HSE06. The band gap in HSE06 is 2.58 eV, and without phonons nothing is absorbed between the two.", "The transition across r²SCAN's least direct gap, at a point near k = (0.91, 0, 0.13), is weak: its Kane energy 2|p|²/m is 0.48 eV, as a mean over polarisations. The first transition at that point whose mean Kane energy is 1 eV or more lies 1.80 eV higher. But absorption is strong just above that gap, so the transition across the least direct gap doesn't describe the edge.", "The polarisations' onsets lie close together: their spread, from where one reaches 1 per μm to where all do, is 0.07 eV.", "Up to 10 eV, the mean ε₂, smoothed by 0.1 eV, has peaks of 8.3 at 3.1 eV, 9.6 at 4.1 eV, 5.5 at 5.2 eV and 6.1 at 6.9 eV.", "The mean index rises by 0.5436 from 656 to 486 nm, for an Abbe number of 3.6, which doesn't count, since the crystal absorbs at or near those wavelengths.", "Sunlight (AM1.5G) offers 5.3 mA/cm² above the band gap of 2.58 eV, of which a film 500 nm thick on a mirror, with no reflection at its front, absorbs 4.8. With only the radiative loss of a perfect absorber with that gap, a film's efficiency would be 10.2%."]}, "run_times": {"this_property": ["HSE06 single point with band energies (20 atoms, 36 k-points, bands at 9 k-points): 26 s on 16 vCPUs (AMD EPYC).", "r²SCAN single point with independent-particle optics (20 atoms, 48 k-points, 24-point k-mesh for the optics, 188 bands, k·p interpolation between the k-points): 3.1 min on 4 vCPUs (Intel Xeon).", "r²SCAN single point with independent-particle optics (20 atoms, 48 k-points, 1 k-point for the optics, 71 empty bands): 58 s on 4 vCPUs (Intel Xeon).", "Together these used 23 vCPU-minutes."]}}